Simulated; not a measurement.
{"formula": "C14H14N12O6Zn", "space_group": "P-1", "property": "point defect", "of": {"defect": "S on O's site", "site": ["O", "2i", 0.0553, 0.7741, 0.0635]}, "method": {"name": "HSE06 supercell at one k-point, with the atoms held where r²SCAN+rVV10 left them after a search in PBEsol, and corrected for its size", "program": "VASP 6.6.1, with our DFT code for the band gap and the permittivities, and pydefect 0.10.1 for the correction"}, "notes": ["Charges from +2 to −2 were calculated, in a supercell of 141 atoms whose images lie 11.2 Å apart. There, at one mean-value k-point, away from Γ, VASP relaxed 16 defect structures with PBEsol, and then, with r²SCAN+rVV10, the best at each charge that the defect held. A relaxation stops, often at its first step in the second functional, once it is predicted to gain under 4 meV more in the first or 8 meV in the second, and that gain is counted. One that runs out of steps may have up to 50 meV left. The size correction (after Kumagai and Oba) uses a static permittivity of 3.0 to 4.7 by axis. Of three sites it is on the one that is lowest at a charge of 0, by 0.22 and 0.37 eV in PBEsol. Its other charges were started only there, and on another site its levels may differ.", "An electron that might trap itself beside it wasn't sought. Only the nearest neighbours are listed, so longer bonds may be left out.", "The remaining notes are on the crystal's structure and ground state.", "The gap in r²SCAN+rVV10 is typically 20 to 30% too narrow, by our tests."], "caution": "Some of these results are doubtful; see the notes after them.", "structure": {"cell": {"a": 7.336, "b": 7.934, "c": 8.598, "alpha": 90.79, "beta": 95.72, "gamma": 115.65}, "sites": [["Zn", "1a", 0, 0, 0], ["C", "2i", 0.1553, 0.2563, 0.4936], ["C", "2i", 0.1636, 0.8841, 0.7275], ["C", "2i", 0.1699, 0.7959, 0.5887], ["C", "2i", 0.1616, 0.164, 0.3561], ["C", "2i", 0.1993, 0.5989, 0.1982], ["C", "2i", 0.2153, 0.7873, 0.1438], ["C", "2i", 0.3308, 0.3354, 0.6133], ["O", "2i", 0.0553, 0.7741, 0.0635], ["O", "2i", 0.3107, 0.1684, 0.0032], ["O", "2i", 0.3739, 0.9328, 0.1838], ["N", "2i", 0.0106, 0.723, 0.4793], ["N", "2i", 0.0029, 0.0973, 0.245], ["N", "2i", 0.3517, 0.4566, 0.7333], ["N", "2i", 0.3931, 0.6037, 0.2583], ["N", "2i", 0.4735, 0.5074, 0.1868], ["N", "2i", 0.491, 0.2967, 0.6158], ["H", "2i", 0.0993, 0.5625, 0.2908], ["H", "2i", 0.1335, 0.4911, 0.1021], ["H", "2i", 0.2944, 0.9428, 0.8153], ["H", "2i", 0.2948, 0.1446, 0.3349], ["H", "2i", 0.3067, 0.7837, 0.5658], ["H", "2i", 0.359, 0.2957, 1.0497], ["H", "2i", 0.3649, 0.1005, 0.0764]], "relaxed_in": "r²SCAN+rVV10", "starting_structure": "a measured one from the Crystallography Open Database"}, "values": {"host_band_gap_eV": 4.14, "stable_charges": [1, 0], "transition_levels": [{"charges": "+1/0", "above_valence_band_eV": 0.35, "below_conduction_band_eV": 3.79}]}, "ground_state": {"method": "r²SCAN+rVV10", "program": "our DFT code", "energy_above_hull_meV_per_atom": 254, "magnetic_order": "none"}, "notes_on_the_results": {"notes": ["VASP then ran HSE06 on two of the defect's structures and on the perfect cell, with the atoms held. Those are the states that were stable in r²SCAN or might become so, and the hybrid hasn't tested any other charge. The valence-band top is the perfect cell's highest level, moved by r²SCAN's step from its k-point to the true top, and the gap of 4.1 eV is HSE06's by our DFT code.", "As the Fermi level rises through the gap, the defect's charge goes from +1 to 0. (+1/0) lies 0.35 eV above the valence-band top and 3.79 eV below the conduction-band bottom. No negative state was found to be stable in the gap.", "Counting from the valence-band top, the study from r²SCAN+rVV10's energies, in the same gap, has (+1/0) at 0.52 eV.", "At a charge of 0, it has 1 C at 1.70 Å, where O had 1 C at 1.26 Å, and lies 0.5 Å off the site. At a charge of +1, with one unpaired electron and 60% of the atoms' spin on one S, it has 1 C at 1.72 Å, where O had 1 C at 1.26 Å, and lies 0.6 Å off the site.", "In the study in r²SCAN, the last hole at a charge of +1 is bound hardly more deeply, if at all, than one that traps itself in the perfect crystal, which gains 0.51 eV with its self-interaction avoided. So it may belong or pass to the host, and that charge may not be stable. HSE06 often makes so wide a gap too narrow, by a few tenths of an eV or, in the widest, by over 2 eV, so levels may lie further from one edge or both than is given, and one just inside the true gap may be missed.", "The remaining notes are on the crystal's structure and ground state.", "Its volume ends 7% smaller than in the measured structure from which it began. The calculation leaves out thermal and zero-point expansion."], "on_the_method": {"known_error": "This sort of defect wasn't checked systematically, but donors' levels deeper than 0.1 eV were 0.3 eV from measured ones on average, and anion vacancies' 0.5 eV."}}, "run_times": {"this_property": ["Our DFT code, r²SCAN single point, 2 runs (47 atoms): 8 s (3×3×3 k-mesh) and 25 s (100 k-points) on 16 vCPUs (AMD EPYC).", "Our DFT code, r²SCAN single point with band energies, 3 runs (47 atoms, 3×3×3 k-mesh): from 10 s (bands at 15 k-points) to 32 s (bands at 108 k-points) on 16 vCPUs (AMD EPYC), summing to 63 s.", "Our DFT code, HSE06 single point with band energies (47 atoms, 18 k-points, bands at 4 k-points): 4.7 min on 16 vCPUs (Intel Xeon).", "Our DFT code, r²SCAN single point with band energies (47 atoms, 48 k-points, bands at 4 k-points): 6 s on 16 vCPUs (AMD EPYC).", "Our DFT code, r²SCAN DFPT Γ-point phonons, permittivity and Born charges with their ground state (47 atoms, 3×3×3 k-mesh, further k-points of its own for the field's response): 2.8 min on 16 vCPUs (Intel Xeon).", "pydefect, finite-size charge corrections, 14 runs: 2 to 3 s each on 4 vCPUs (AMD EPYC), summing to 35 s.", "Its runs, timed or not, include those on the perfect crystal, and the semilocal search for the defect's structures."]}}